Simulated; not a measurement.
{"formula": "LaNi6Ga4", "space_group": "P-6m2", "property": "orbital make-up of the electronic states", "method": {"name": "r²SCAN, with Löwdin's projections of the states", "program": "our DFT code", "known_error": "In our tests on 61 crystals, our DFT code and VASP agreed within 0.05 eV on a centre and 1 point on a share nine times in ten, but another choice of orbitals often changes a share by 10 to 60% of itself, and typically moves a centre by 0.1 eV, or by 0.3 for an early metal's d and 0.7 for a metal's p."}, "notes": ["Our DFT code projects the states on free atoms' orbitals, made orthogonal by Löwdin's method, and our own script averages over energy, so counts and shares are approximate.", "A shell's centre is the mean energy of the middle 80% of its filled states, over all its element's atoms, and its marks are the means around their 10% and 90% points. Its count includes its share of the bonds, so a formally empty shell has one too.", "Energies are from the Fermi level, and states are counted down to −12 eV, or −17 for La 5d, Ga 4s and Ga 4p. A shell may have gaps between its marks, so its centre is a mean and needn't be a level. Weight in a distant band can pull a mark far out, and the centre too.", "Densities of states are of both spins, and are converged to about 5%, except beside narrow peaks and in dips. Those at the Fermi level are averaged over about 0.1 eV, so beside a steep edge they take in its tail.", "The rest of the states lies in shells that aren't named, such as most elements' outer s, or in no orbital, as between the atoms. Most metals' empty p shells aren't projected on, so their neighbours' counts and shares take in part of that weight.", "The d shell of La is wide enough to take in part of the neighbours' states, so its weight in the filled states and at the Fermi level can be too high.", "The f shell of La is empty in the free atom, so its count is mixed in from other states, and its weight in the filled states and at the Fermi level depends much on the projection."], "values": {"filled_shells": {"La 5d": {"electrons_per_atom": 2.4, "centre_eV": -2.8, "lower_mark_eV": -6.9, "upper_mark_eV": -0.5}, "La 4f": {"electrons_per_atom": 0.2, "centre_eV": -1.8, "lower_mark_eV": -4.4, "upper_mark_eV": -0.4}, "Ni 3d": {"electrons_per_atom": 8.9, "centre_eV": -1.87, "lower_mark_eV": -3.3, "upper_mark_eV": -0.9}, "Ga 4s": {"electrons_per_atom": 1.2, "centre_eV": -6.99, "lower_mark_eV": -9.7, "upper_mark_eV": -2.7}, "Ga 4p": {"electrons_per_atom": 2.4, "centre_eV": -3.56, "lower_mark_eV": -7.7, "upper_mark_eV": -1.0}}, "states_at_the_fermi_level_per_eV_per_atom": 0.62, "mean_states_per_eV_per_atom_in_ranges_from_the_fermi_level": {"−1.5 to 0 eV": 1.38, "−0.3 to 0 eV": 0.55, "0 to 0.3 eV": 0.55, "0 to 1.5 eV": 0.46}, "shares_at_the_fermi_level_percent": {"Ni 3d": 58, "Ga 4p": 22, "La 5d": 9, "Ga 4s": 3, "La 4f": 1, "the rest": 7}, "states_at_the_fermi_level_per_eV_per_atom_of_its_element": {"La 5d": 0.64, "La 4f": 0.065, "Ni 3d": 0.66, "Ga 4s": 0.059, "Ga 4p": 0.38}}, "structure": {"cell": {"a": 6.812, "c": 3.846}, "sites": [["La", "1a", 0, 0, 0], ["Ni", "3j", 0.5351, 0.4649, 0], ["Ni", "3k", 0.2091, 0.7909, 0.5], ["Ga", "1c", "1/3", "2/3", 0], ["Ga", "3k", 0.7979, 0.2021, 0.5]], "relaxed_in": "r²SCAN", "starting_structure": "a calculated one from the Alexandria database"}, "ground_state": {"method": "r²SCAN", "program": "our DFT code", "energy_above_hull_meV_per_atom": 48, "magnetic_order": "none"}, "notes_on_the_results": {"notes": ["Within 1.5 eV of the Fermi level the density of states, per eV and atom and averaged over about 0.1 eV, is highest (3.33) at −1.40 eV. It stays above half of that from −2.43 to −1.02 eV, which reaches beyond those 1.5 eV. Within 1.5 eV of the Fermi level it is lowest (0.23) at the upper end of that range."]}, "run_times": {"this_property": ["Our DFT code, r²SCAN single point with density of states (11 atoms, 324 k-points, 2,057-point k-mesh for the density of states): 31 s on 16 vCPUs (AMD EPYC)."]}}